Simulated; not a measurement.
{"formula": "Y5Al3C4", "space_group": "P4/mbm", "property": "surface energy and work function", "of": {"face": "(1 0 0)", "termination": "Y, with Al at 0.72 Å beneath it as cut"}, "method": {"name": "r²SCAN on a slab", "program": "dft", "known_error": "In our r²SCAN tests, work functions were 0.2 eV too low on average and up to 0.7 (37 faces of 16 crystals), and five elements' mean surface energies within 21% of measurement; compounds' are untested."}, "notes": ["The surface stress is rough: in our test on one face of a metal, it went from 0.8 to 1.9 N/m with the mesh and the thickness.", "The cut isn't flat, but goes round some atoms.", "The cut breaks 10.4 Y–Al (3.10 Å), 10.4 Y–Y (3.62 Å) and 5.2 Al–C (2.06 Å) bonds per nm², for the two new faces together.", "The slab is bare and stoichiometric. A learned potential (PET-OMat) chose its cut and starting positions, from which r²SCAN relaxed it. A reconstruction may have been missed, and no other thickness was tried."], "values": {"surface_energy_J_per_m2": 1.53, "work_function_eV": 2.82, "tensile_surface_stress_averaged_over_directions_N_per_m": 1.1, "outer_atoms_move_out_from_slab_middle_A": {"Y": -0.17}}, "structure": {"cell": {"a": 10.904, "c": 3.514}, "sites": [["Y", "2c", 0, 0.5, 0.5], ["Y", "8i", 0.0504, 0.2293, 0], ["Al", "2b", 0, 0, 0.5], ["Al", "4h", 0.2043, 0.7043, 0.5], ["C", "4g", 0.1329, 0.6329, 0], ["C", "4h", 0.3378, 0.8378, 0.5]], "relaxed_in": "r²SCAN", "starting_structure": "a calculated one from the Materials Project", "slab": {"atoms": 24, "thickness_A": 10.9, "surface_cell": {"a": 3.51, "b": 10.9, "gamma": 90.0}}}, "ground_state": {"method": "r²SCAN", "program": "dft", "energy_above_hull_meV_per_atom": 10, "magnetic_order": "none"}, "notes_on_the_results": {"notes": ["Another cut of this face gives 1.58 J/m², as the mean of its two sides."]}, "run_times": {"this_property": ["The learned potential PET-OMat, first guess at the structure, which DFT may not use (24 atoms): 11 s on 4 vCPUs (AMD EPYC).", "The learned potential PET-OMat, screening and relaxations of candidate slabs, 4 runs: from 42 s (at most 112 atoms, 1 face) to 3.6 min (at most 112 atoms, 7 faces) on 16 vCPUs, summing to 7.0 min.", "r²SCAN relaxation in a fixed cell, 6 runs (cell with vacuum): from 45 s (24 atoms, 44 k-points, 6 steps) to 5.5 min (72 atoms, 22 k-points, 8 steps) on 16 vCPUs (AMD EPYC), summing to 13 min.", "r²SCAN single point, 9 runs: from 17 s (24 atoms, 480 k-points) to 3.6 min (72 atoms, 48 k-points, cell with vacuum) on 16 vCPUs (AMD EPYC), summing to 11 min.", "Together these used 8.5 vCPU-hours.", "These runs were for 6 cuts of its faces together."]}}